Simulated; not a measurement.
{"formula": "Hf2TiS6", "space_group": "C2/m", "property": "point defect", "of": {"defect": "Ti vacancy"}, "method": {"name": "r²SCAN+rVV10 supercell at one k-point, searched from several starting structures in PBEsol, corrected for its size, and set against HSE06's band edges", "program": "VASP 6.6.1, with our DFT code for the band edges and the permittivity, and pydefect 0.10.1 for the correction"}, "notes": ["Charges from +4 to −4 were calculated, in a supercell of 54 atoms whose images lie 10.7 Å apart. There, at one mean-value k-point, away from Γ, VASP relaxed 49 defect structures with PBEsol, and then, with r²SCAN+rVV10, the best at each charge that the defect held. A relaxation stops, often at its first step in the second functional, once it is predicted to gain under 4 meV more in the first or 8 meV in the second, and that gain is counted. One that runs out of steps may have up to 50 meV left. The size correction (after Kumagai and Oba) uses a static permittivity of 6 to over 200 by axis."], "caution": "Some of these results are doubtful; see the notes after them.", "values": {"host_band_gap_eV": 1.31, "stable_charges": null, "transition_levels": [{"charges": "+4/+3", "above_valence_band_eV": null, "below_conduction_band_eV": null}, {"charges": "+3/+2", "above_valence_band_eV": null, "below_conduction_band_eV": null}, {"charges": "+2/0", "above_valence_band_eV": 0.35, "below_conduction_band_eV": 0.95}, {"charges": "0/-2", "above_valence_band_eV": null, "below_conduction_band_eV": null}], "formation_energy_with_fermi_level_at_valence_band_top_eV": {"+4": null, "+3": null, "+2": 1.77, "+1": 2.4, "0": 2.48, "-1": 3.53, "-2": null}, "formation_energy_with_fermi_level_in_mid_gap_eV": 2.48, "growth_for_these_energies": {"favours_the_defect": "most", "chemical_potentials_from_elements_at_0_K_eV": {"Ti": -4.24}, "in_equilibrium_with": ["the phases into which the crystal would decompose, in its place", "solid HfS₂ from the Materials Project", "solid TiS₂ from the Materials Project", "solid HfS₃ from the Materials Project"]}, "opposite_growth": {"chemical_potentials_from_elements_at_0_K_eV": {"Ti": -3.1}, "in_equilibrium_with": ["the phases into which the crystal would decompose, in its place", "solid TiS₂ from the Materials Project", "solid Ti₁₃S₂₄ from the Materials Project"], "adds_to_formation_energy_eV": 1.13}, "unpaired_electrons": {"+4": 0, "+3": 1, "+2": 0, "0": 0, "-2": 0}}, "structure": {"cell": {"a": 13.21, "b": 3.564, "c": 8.495, "beta": 105.65}, "sites": [["Hf", "4i", 0.3342, 0, 0.6719], ["Ti", "2a", 0, 0, 0], ["S", "4i", 0.0262, 0, 0.2949], ["S", "4i", 0.306, 0, 0.3623], ["S", "4i", 0.3689, 0, 0.9778]], "relaxed_in": "r²SCAN+rVV10", "starting_structure": "a calculated one from the Alexandria database"}, "ground_state": {"method": "r²SCAN+rVV10", "program": "our DFT code", "energy_above_hull_meV_per_atom": 14, "magnetic_order": "none"}, "notes_on_the_results": {"notes": ["Aligned by the mean electrostatic potential, HSE06's valence-band top lies 0.28 eV below r²SCAN+rVV10's, and its conduction-band bottom 0.31 eV above r²SCAN+rVV10's, whose gap is 0.71 eV with the supercell's settings. These values leave out spin–orbit coupling, which hardly changes the ground state's gap. Unless it is said below, a deep level stays put while those edges move, so its depth changes by that edge's shift.", "The level (+2/0) takes more than one electron at once (negative U), and there the charge +1 lies 0.27 eV higher. At a charge of +4 the hole has a wide orbital made of the band's own states, so that hole's energy is counted from the valence-band top, and moves with it from r²SCAN to HSE06. It isn't clear whether one of its orbitals shifts with a band edge from r²SCAN to HSE06, which leaves its acceptor level (between 0.74 and 1.05 eV above the valence-band top) unsettled.", "At a charge of −2, its 6 nearest S (at first 2.45 Å away) move by up to 0.3 Å outwards and 0.6 Å inwards, and two S have formed a bond of 2.08 Å. At a charge of 0, one S atom nearby moves 2.0 Å, into the empty site, and then has 2 S at 2.10 to 2.15 Å. At a charge of +2, one S atom nearby moves 2.1 Å, into the empty site, and then has 2 S at 2.09 Å, and 5 atoms have between them formed 3 S–S bonds of 2.08 to 2.13 Å. At a charge of +4, one S atom nearby moves 2.9 Å, into the empty site, and then has 2 S at 2.04 Å, and 5 atoms have between them formed 3 S–S bonds of 2.03 to 2.10 Å.", "These energies put the crystal 14 meV per atom above its competing phases of other formulas, which is within the functional's error, so it is taken as level with them, which narrows the chemical potentials' range or fixes them.", "At a charge of +2 the defect can capture an electron from the conduction-band bottom, which frees 0.68 eV. Its luminescence isn't settled, since with the atoms held the charge of +1 didn't stay on the defect, so these numbers are only for information. The atoms then move, by 10.5 amu^½ Å in mass-weighted distance, and give 0.93 eV to phonons, which is more than that, so it gives off no light. By the forces that set off that motion, the phonons' mean energy is 11 meV, and so the Huang–Rhys factor is 84. The two states' parabolas cross 0.02 eV up, which is the classical barrier to capture without light. Any error in HSE06's gap passes into these energies. This capture is at the level (+2/+1), 0.63 eV above the valence-band top and 0.68 eV below the conduction-band bottom. That isn't among the levels above, since the state at a charge of +1 misses being stable by 0.27 eV where it comes nearest. In that state, with one unpaired electron and 39% of the atoms' spin on one S, one S atom nearby moves 1.9 Å towards the site, and then has 2 S at 2.08 to 2.11 Å.", "At a charge of −2 or above, the vacancy's holes can bond the anions around it in many ways. So further starting structures brought those anions together, or moved one towards the empty site. The most promising new structures, if any, were also relaxed in r²SCAN+rVV10, and count where it finds them clearly lower. A still lower one isn't ruled out. Not every starting structure settled in the search for a distortion that traps a hole at a charge of −4, so a lower state at a charge of −3 may have been missed.", "These further numbers aren't settled. A state at a charge of −4 isn't counted, since a carrier is too loosely held for this method to be trusted on its energy. If it is counted, then by r²SCAN+rVV10's own states, at +4, +3, +2, +1, 0, −1, −2, −3 and −4, (−2/−4) lies 0.12 eV below the conduction-band bottom. A carrier in a wide orbital is counted from its band edge there, and moves with it from r²SCAN to HSE06. The energy of so spread an electron depends on the cell. At its one k-point, the perfect crystal's lowest empty level lies 0.21 eV above the conduction-band bottom.", "The charge +3 may be stable, since it gives way only to a state with a further hole in a wide orbital, which so small a cell favours. So its energy and levels aren't settled. A separate search, for the crystal's doping limits, found this defect lower, with a formation energy at the valence-band top of 6.34 eV at a charge of −4. So which charges are stable isn't settled, nor is any level or energy that this undercuts. With the Fermi level at the conduction-band bottom, Hf on Ti's site and a distant vacancy of Hf together cost 0.8 eV less, so there this vacancy may turn into such a pair.", "These numbers aren't settled, and are only for information. The charges that came out stable are +4, +2, 0 and −2. With the Fermi level at the valence-band top, the formation energy came out at 1.24 eV at a charge of +4, 1.70 eV at +3, 3.97 eV at −2 and 5.79 eV at −3. Counted from the valence-band top, the runs put the level (+4/+2) at 0.27 eV and the level (0/−2) at 0.74 eV.", "The size correction reaches 2.2 eV, so the energy at a charge of +4 is less sure. Its structure at a charge of +3 isn't described here, and may differ by bonds that are broken or made. Only the nearest neighbours are listed, so longer bonds may be left out.", "The remaining notes are on the crystal's structure and ground state.", "At its size, the gap in r²SCAN+rVV10 is typically 20 to 40% too narrow, by our tests, and can be under half the real one."], "on_the_method": {"known_error": "This sort of defect wasn't checked systematically, but donors' levels deeper than 0.1 eV were 0.4 eV from measured ones on average, and anion vacancies' 0.6 eV; formation energies were 0.5 eV off for Schottky and Frenkel pairs, nearly all in halides, and a like calculation of neutral oxygen vacancies was 0.8 eV off."}}, "run_times": {"this_property": ["Our DFT code, r²SCAN single point, 2 runs (9 atoms): 7 s (60 k-points) and 16 s (225 k-points) on 4 vCPUs (AMD EPYC).", "Our DFT code, r²SCAN single point with band energies (9 atoms, 120 k-points, bands at 206 k-points): 10 s on 16 vCPUs (AMD EPYC).", "Our DFT code, r²SCAN single point with band energies (9 atoms, 120 k-points, bands at 52 k-points): 15 s on 4 vCPUs (AMD EPYC).", "Our DFT code, HSE06 single point with band energies (9 atoms, 96 k-points, bands at 8 k-points): 60 min on 16 vCPUs (AMD EPYC).", "Our DFT code, r²SCAN single point with band energies (9 atoms, 135 k-points, bands at 4 k-points): 9 s on 4 vCPUs (AMD EPYC).", "Our DFT code, r²SCAN DFPT Γ-point phonons, permittivity and Born charges with their ground state (9 atoms, 225 k-points, further k-points of its own for the field's response): 67 s on 16 vCPUs (AMD EPYC).", "Our DFT code, r²SCAN DFPT Γ-point phonons with their ground state (9 atoms, 960 k-points): 1.7 min on 16 vCPUs (AMD EPYC).", "pydefect, finite-size charge corrections, 46 runs: 2 to 4 s each on 4 vCPUs, summing to 2.2 min.", "Its runs, timed or not, include those on the perfect crystal, and any on an element, but not those behind its hull of competing phases."]}}